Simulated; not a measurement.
{"formula": "RbLaZnTe3", "space_group": "Cmcm", "property": "electric field gradients and quadrupole couplings", "method": {"name": "r²SCAN+rVV10", "program": "dft", "known_error": "In our tests on 74 crystals, 83 quadrupole couplings of various elements lay typically 10% from the measured ones, and within 25% four times in five, though small ones can be far off."}, "notes": ["The gradients are for atoms at rest. Vzz is the tensor's principal value of largest size. A coupling is the size of eQVzz/h, for the isotope's tabulated quadrupole moment Q (Stone, IAEA, INDC(NDS)-0833, 2021). A site's number counts its element's sites in the structure's order.", "Spin–orbit coupling is left out, which can move the gradients at and beside Te. In our tests it moved some heavy elements' by next to nothing, and Bi's in Bi₂Se₃ by over half.", "The remaining notes are on the crystal's structure and ground state.", "The gap in r²SCAN+rVV10 is typically 20 to 30% too narrow, by our tests.", "With spin–orbit coupling a gap in r²SCAN+rVV10 is usually too narrow, so it needn't be nearer the real one than the gap without."], "structure": {"cell": {"a": 4.533, "b": 15.812, "c": 12.129}, "sites": [["Rb", "4c", 0, 0.2549, 0.25], ["La", "4a", 0, 0, 0], ["Zn", "4c", 0, 0.54, 0.25], ["Te", "4c", 0, 0.9363, 0.25], ["Te", "8f", 0, 0.3665, 0.5696]], "relaxed_in": "r²SCAN+rVV10", "starting_structure": "a calculated one from the Open Quantum Materials Database"}, "values": {"sites": {"Rb": {"Vzz_1e21_V_per_m2": -0.39, "asymmetry": 0.49, "isotope": "87Rb", "quadrupole_coupling_size_MHz": 1.26, "highest_NQR_line_MHz": 0.654}, "La": {"Vzz_1e21_V_per_m2": 4.07, "asymmetry": 0.08, "Vzz_axis": "towards a neighbouring Te", "isotope": "139La", "quadrupole_coupling_size_MHz": 20.3, "highest_NQR_line_MHz": 4.34}, "Zn": {"Vzz_1e21_V_per_m2": -3.42, "asymmetry": 0.36, "isotope": "67Zn", "quadrupole_coupling_size_MHz": 10.1, "highest_NQR_line_MHz": 2.95}, "Te1": {"Vzz_1e21_V_per_m2": 20.9, "asymmetry": 0.79}, "Te2": {"Vzz_1e21_V_per_m2": 27.5, "asymmetry": 0.09}}}, "ground_state": {"method": "r²SCAN+rVV10", "program": "dft", "energy_above_hull_meV_per_atom": 14, "magnetic_order": "none"}, "notes_on_the_results": {"notes": ["Among the atoms of La, Vzz lies along 2 different directions."]}, "run_times": {"this_property": ["r²SCAN+rVV10 single point with electric field gradients (12 atoms, 96 k-points): 52 s on 4 vCPUs (Intel Xeon)."]}}